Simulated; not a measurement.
{"subject": "Diffusion of one Rh adatom on two layers of pseudomorphic Co on Rh(111)", "series": ["Adatoms on two layers of pseudomorphic Co on Rh(111), in which the adatom changes", "Rh adatoms on Rh(111), with a pseudomorphic cap beneath them, in which the cap changes"], "method": {"PBEsol": "Plane-wave PAW in the DFT code, with a cutoff of 420 eV (the middle of a smooth one), 3 × 3 k-points centred on Γ, Gaussian smearing of 0.15 eV extrapolated to zero, and a dipole correction. Spin is collinear, with a free moment. Each site and saddle is converged to 0.03 eV/Å on DFT's own forces, and each saddle's DFT curvature along its path is negative or nearly zero, unless a doubt says otherwise. Forces had an SCF tolerance of 1e-6 eV an atom, which is looser than the default. Each energy had the default, and the program's search for lower electronic states. In a magnetic slab that search keeps the order of the slab's moments.", "r²SCAN+rVV10": "Converged in the same way at its own lattice constant (+0.2%), with a cutoff of 510 eV. Its points began at PBEsol's, and it had no search of its own for other sites or paths.", "RPBE": "Converged in the same way at its own lattice constant (+1.9%), with a cutoff of 420 eV. Its points began at PBEsol's, and it had no search of its own for other sites or paths.", "search": "The learned potential PET-OMat-S v1.0.0, corrected to this case's 51 PBEsol points, proposed the structures. From 10 unlike places it found 2 sites and traced 3 paths between sites, and 4 exchanges with one surface atom, of which DFT followed the lowest if it came within about 0.6 eV of the hops. Every energy here is DFT's, but which sites a saddle joins, and the stability of each point in other directions, rest on that corrected potential.", "left_out": "The energies have no zero-point or thermal part, and no spin–orbit coupling. The cell is neutral, and the surface has no defects but those named."}, "known_errors": ["No measurement on a strained, capped, alloyed or partly covered metal was compared. Against 87 measured barriers on flat faces, mostly of metals, r²SCAN+rVV10's median error is 26% (0.08 eV), more often too high than too low, which misses our mark of 20%. Between cases that share an adatom or a substrate and differ by over 0.1 eV, it has the right order in 169 of 186 pairs, with a mean error of 47% of the mean difference. The measurements have errors too, and those of different laboratories sometimes differ severalfold. On the 67 that all three have, the median errors are 25% in r²SCAN+rVV10, 26% in PBEsol and 19% in RPBE.", "Against 26 measured adsorption energies of metal atoms, nearly all on metals, r²SCAN+rVV10's median error is 26% (0.53 eV; always guessing the measured median gives 15%), and it binds too strongly in 21. That misses our mark of 10%.", "A harder search from other starts, begun on another potential, was made for 24 random cases of this sort. It changed none of 31 barriers by over 0.03 eV, and 2 more had a value in only one of the searches. Rearranged structures are only met by chance, and it met one over 0.1 eV below the usual search's lowest in 1 of those cases. In one its lowest site was 1.6 eV (20%) higher.", "In 15 random cases on flat metals, two more layers with a finer k-mesh and more vacuum changed barriers by a mean of 0.01 eV (2% of their mean size) and at most 0.03 eV, and adsorption energies by a mean of 0.04 eV (1% or less of their mean size) and at most 0.14 eV. In 1 case the larger cell gave no barrier. In one more the two cells' lowest sites were unlike structures, 2.8 eV apart.", "In 11 random cases on flat metals, a wider cell changed barriers by a mean of 0.01 eV (3% of their mean size) and at most 0.07 eV, and adsorption energies by a mean of 0.04 eV (1% of their mean size) and at most 0.11 eV. In one more the two cells' lowest sites were unlike structures, 1.1 eV apart."], "meanings": "An adsorption energy is from the clean slab and the free atom, and is negative where the atom binds. A barrier for hopping is the highest saddle on the lowest route that was found from the adatom's lowest site to a copy of it, less that site's energy. A structure counts as rearranged, and not as a site, if an atom of the slab has left its place, or if the adatom lies over 2 Å below where it would touch the slab from above (by covalent radii). In an exchange the adatom takes a surface atom's place, and that atom becomes the adatom. Its barrier also counts from the lowest site.", "energies_eV": {"barrier for hopping, in the easiest direction": {"PBEsol": 0.449, "r²SCAN+rVV10": 0.45, "RPBE": 0.243}, "barrier for exchange with a surface atom": {"PBEsol": 0.508, "RPBE": 0.615}, "adsorption energy": {"PBEsol": -5.922, "r²SCAN+rVV10": -5.321, "RPBE": -4.416}}, "not_found": ["The barrier for exchange with a surface atom isn't given in r²SCAN+rVV10, as a structure that it uses has a whole endless row of the surface slid along, which only so small a cell allows."], "agreement_between_methods": ["The barrier for hopping spans 0.207 eV among these 3 methods, or 54% of their mean size.", "The adsorption energy spans 1.506 eV among these 3 methods, or 29% of their mean size.", "Of the easiest hop and exchange, the easiest hop is lower in PBEsol and RPBE.", "They agree on the sign of each energy that more than one of them gives."], "rates_per_second": {"about": "At 25, 100, 250 and 400 °C, for crossing one copy of that saddle from the site that its barrier counts from, by transition-state theory with no tunnelling or recrossing. The prefactors haven't been checked against measurements, and an error of 0.1 eV in a barrier changes a rate 49-fold at 25 °C and 5.6-fold at 400 °C.", "hopping, in the easiest direction": {"prefactor": "6.2e12, 7.8e12, 1.1e13, 1.4e13 (assumed to be kT/h, so these rates may be tenfold off or more)", "PBEsol": "1.6e5, 6.7e6, 5.2e8, 6.1e9", "r²SCAN+rVV10": "1.5e5, 6.5e6, 5.0e8, 6.0e9", "RPBE": "4.8e8, 4.1e9, 5.0e10, 2.1e11", "fastest_over_slowest": "3.2e3, 6.2e2, 99, 35"}, "exchange with a surface atom": {"prefactor": "6.2e12, 7.8e12, 1.1e13, 1.4e13 (assumed to be kT/h, so these rates may be tenfold off or more)", "PBEsol": "1.6e4, 1.1e6, 1.4e8, 2.2e9", "RPBE": "2.5e2, 3.8e4, 1.3e7, 3.5e8", "fastest_over_slowest": "64, 28, 11, 6.3"}}, "routes_in_PBEsol": {"barrier for hopping, in the easiest direction": "Routes of this height span the whole plane. On the corrected potential one of them has 1 move, of 2.7 Å, and advances by (-1.3, 2.3) Å.", "barrier for exchange with a surface atom": "On the corrected potential the Co atom that is pushed out ends 3.0 Å from where the adatom was."}, "sites_and_saddles_in_PBEsol": {"lowest site": {"place": "an hcp hollow (above an atom of the second layer)", "nearest_neighbours_A": "3 Co at 2.30, 1 Co at 2.58", "height_over_the_clean_slab's_outermost_atom_A": 0.92, "most_displaced_atom_of_the_slab": "Co, by 0.54 Å", "adatom's_Bader_charge_e": -0.35, "adatom's_Hirshfeld_moment_muB_along_the_top_layer's": 0.94, "change_in_the_work_function_eV": 0.08, "atoms_around_the_adatom_A": "Rh 0.00 0.00 0.00; Co -1.80 1.04 -0.98; Co 1.80 1.04 -0.97; Co 0.00 -2.08 -0.98; Co 0.00 0.00 -2.58; Co -2.70 -1.56 -0.88; Co 2.71 -1.56 -0.88; Co 0.00 3.13 -0.88; Co -1.46 -2.32 -2.74; Co -2.74 -0.10 -2.74; Co 1.46 -2.32 -2.74; Co -1.28 2.43 -2.74; Co 2.74 -0.10 -2.74; Co 1.28 2.43 -2.74"}, "saddle of the hop": {"energy_over_the_lowest_site_eV": 0.449, "place": "an fcc hollow (above no atom of the second layer)", "nearest_neighbours_A": "1 Co at 2.31, 1 Co at 2.32, 1 Co at 2.33", "height_over_the_clean_slab's_outermost_atom_A": 1.49, "most_displaced_atom_of_the_slab": "Co, by 0.26 Å", "adatom's_Bader_charge_e": -0.3, "adatom's_Hirshfeld_moment_muB_along_the_top_layer's": 1.1, "change_in_the_work_function_eV": -0.07, "adatom's_rough_share_of_the_motion_along_the_path": 0.38, "atoms_around_the_adatom_A": "Rh 0.00 0.00 0.00; Co 1.54 -0.90 -1.47; Co -0.04 1.80 -1.47; Co -1.58 -0.88 -1.47; Co 2.62 1.53 -1.47; Co -0.03 -3.06 -1.47; Co -2.69 1.54 -1.47; Co 1.28 0.76 -3.25; Co -0.03 -1.51 -3.25; Co -1.34 0.76 -3.25"}, "saddle of the exchange": {"energy_over_the_lowest_site_eV": 0.508, "nearest_neighbours_A": "1 Co at 2.28, 1 Co at 2.38, 1 Co at 2.39, 1 Co at 2.42, 1 Co at 2.69, 2 Co at 2.70", "height_over_the_clean_slab's_outermost_atom_A": 0.26, "most_displaced_atom_of_the_slab": "Co, by 1.76 Å, with its neighbours 1 Co at 2.16, 1 Co at 2.21, 1 Rh at 2.28, 1 Co at 2.37, 1 Co at 2.38 Å", "adatom's_Bader_charge_e": -0.45, "adatom's_Hirshfeld_moment_muB_along_the_top_layer's": 0.74, "change_in_the_work_function_eV": 0.22, "adatom's_rough_share_of_the_motion_along_the_path": 0.02, "atoms_around_the_adatom_A": "Rh 0.00 0.00 0.00; Co 0.21 -2.26 -0.14; Co -0.08 1.14 -2.09; Co -1.69 1.68 -0.26; Co 1.40 1.96 -0.25; Co 2.65 -0.46 -0.21; Co -1.38 -1.27 -1.94; Co 1.29 -1.28 -2.00; Co -2.87 -0.56 -0.22; Co 2.56 1.00 -2.07; Co -1.90 -2.95 -0.19; Co -2.86 0.97 -2.08; Co -1.35 3.30 -2.10; Co 1.25 3.34 -2.12; Co 0.09 4.16 -0.25; Co -0.22 -3.66 -2.02"}, "end of the exchange": {"nearest_neighbours_A": "1 Co at 2.36, 2 Co at 2.47, 1 Co at 2.52, 1 Co at 2.53, 1 Co at 2.57, 2 Co at 2.74", "height_over_the_clean_slab's_outermost_atom_A": 0.08, "most_displaced_atom_of_the_slab": "Co, by 2.18 Å, with its neighbours 1 Co at 2.17, 1 Co at 2.18, 1 Rh at 2.36 Å", "place": "in the place of the atom that it pushed out", "adatom's_Bader_charge_e": -0.48, "adatom's_Hirshfeld_moment_muB_along_the_top_layer's": 0.72, "change_in_the_work_function_eV": 0.06, "atoms_around_the_adatom_A": "Rh 0.00 0.00 0.00; Co 1.86 -1.12 0.92; Co -1.24 -0.98 -1.89; Co 0.24 1.56 -1.90; Co -1.16 2.24 -0.06; Co -2.52 -0.11 -0.06; Co 1.65 -0.96 -1.72; Co 1.56 2.26 -0.04; Co -1.18 -2.47 -0.04; Co 3.30 0.14 -0.13; Co 1.53 -2.98 -0.15; Co -2.47 1.43 -1.87; Co 2.82 1.55 -1.91; Co 0.06 -3.22 -1.91; Rh -1.13 0.65 -3.94"}, "other site 1": {"energy_over_the_lowest_site_eV": 0.0, "place": "an hcp hollow (above an atom of the second layer)", "nearest_neighbours_A": "3 Co at 2.30, 1 Co at 2.57", "height_over_the_clean_slab's_outermost_atom_A": 0.92, "most_displaced_atom_of_the_slab": "Co, by 0.54 Å", "adatom's_Bader_charge_e": -0.35, "adatom's_Hirshfeld_moment_muB_along_the_top_layer's": 0.94, "change_in_the_work_function_eV": 0.08, "atoms_around_the_adatom_A": "Rh 0.00 0.00 0.00; Co -1.80 1.04 -0.97; Co 1.80 1.04 -0.97; Co 0.00 -2.09 -0.97; Co 0.00 0.00 -2.57; Co 0.00 3.12 -0.88; Co 2.71 -1.57 -0.88; Co -2.71 -1.57 -0.88; Co -1.28 2.42 -2.74; Co 1.28 2.42 -2.74; Co -2.74 -0.11 -2.74; Co 2.74 -0.11 -2.74; Co -1.46 -2.32 -2.74; Co 1.46 -2.32 -2.74"}}, "clean_surface": {"work_function_eV": {"PBEsol": 4.7, "r²SCAN+rVV10": 4.44, "RPBE": 4.33}, "top_layer's_d_band_centre_from_the_Fermi_level_eV": {"PBEsol": {"Co": -1.29}}, "largest_Hirshfeld_moment_of_an_atom_muB": {"PBEsol": 1.82, "r²SCAN+rVV10": 1.99, "RPBE": 1.86}}, "free_atom": {"moment_muB": {"PBEsol": 3.0, "r²SCAN+rVV10": 3.0, "RPBE": 3.0}}, "notes_on_the_results": {"doubts": ["At the lowest site the atom lies at least partly within the top layer, so it is no ordinary adatom, and a hop's barrier includes its climb out."]}, "run_times": ["r²SCAN+rVV10 relaxation of a bulk metal in the DFT code (1 atoms): 9 s on 8 vCPUs (AMD EPYC).", "r²SCAN+rVV10 relaxation of a clean slab (80 atoms): 4,123 s on 16 vCPUs (Intel Xeon).", "PBEsol relaxation of a bulk metal in the DFT code (1 atoms): 8 s on 8 vCPUs (AMD EPYC).", "PBEsol relaxation of a clean slab, 2 runs (80 atoms): 72 to 281 s each on 16 vCPUs (AMD EPYC).", "search for sites and paths on the learned potential PET-OMat-S v1.0.0 (81 atoms): 289 s on 8 vCPUs (AMD EPYC).", "PBEsol single points that steer the search in the DFT code, 12 runs (81 atoms): 226 to 834 s each on 16 vCPUs (AMD EPYC, Intel Xeon).", "search for sites and paths on the learned potential PET-OMat-S v1.0.0, corrected to the DFT points so far, 6 runs (81 atoms): 123 to 600 s each on 8 vCPUs (AMD EPYC, Intel Xeon).", "PBEsol points that settle a minimum, and its search for lower states, in the DFT code, 4 runs (81 atoms): 296 to 410 s each on 16 vCPUs (AMD EPYC).", "PBEsol points that settle a saddle, and its search for lower states, in the DFT code, 5 runs (81 atoms): 374 to 743 s each on 16 vCPUs (AMD EPYC).", "PBEsol single point of a clean slab, with the search for lower states, in the DFT code (80 atoms): 260 s on 16 vCPUs (AMD EPYC).", "PBEsol states of a free atom in the DFT code (1 atoms): 15 s on 8 vCPUs (AMD EPYC).", "r²SCAN+rVV10 single point of a clean slab, with the search for lower states, in the DFT code (80 atoms): 546 s on 16 vCPUs (AMD EPYC).", "r²SCAN+rVV10 states of a free atom in the DFT code (1 atoms): 51 s on 8 vCPUs (AMD EPYC).", "r²SCAN+rVV10 points that settle a saddle, and its search for lower states, in the DFT code, 3 runs (81 atoms): 3,018 to 15,168 s each on 16 vCPUs (AMD EPYC).", "r²SCAN+rVV10 points that settle a minimum, and its search for lower states, in the DFT code, 2 runs (81 atoms): 1,639 to 2,782 s each on 16 vCPUs (AMD EPYC, Intel Xeon).", "RPBE relaxation of a bulk metal in the DFT code (1 atoms): 8 s on 8 vCPUs (AMD EPYC).", "RPBE relaxation of a clean slab, 2 runs (80 atoms): 80 to 315 s each on 16 vCPUs (AMD EPYC).", "RPBE single point of a clean slab, with the search for lower states, in the DFT code (80 atoms): 372 s on 16 vCPUs (Intel Xeon).", "RPBE states of a free atom in the DFT code (1 atoms): 13 s on 8 vCPUs (AMD EPYC).", "RPBE points that settle a saddle, and its search for lower states, in the DFT code, 3 runs (81 atoms): 398 to 713 s each on 16 vCPUs (AMD EPYC, Intel Xeon).", "RPBE points that settle a minimum, and its search for lower states, in the DFT code, 2 runs (81 atoms): 346 to 544 s each on 16 vCPUs (AMD EPYC, Intel Xeon)."]}